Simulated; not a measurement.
{"formula": "YTaO4", "space_group": "P2/c", "property": "the band gap in the modified Becke–Johnson potential, a semilocal stand-in for a hybrid", "method": {"name": "the mBJ potential, starting from the crystal as relaxed in r²SCAN", "program": "VASP 6.6.1", "run_in": "mBJ", "in_general": "Tran and Blaha's potential (2009) is made for gaps. It is self-consistent on the ground state's structure and magnetic order, without spin–orbit coupling. In our tests against measured gaps, it erred by 0.2 eV without bias for 29 common s–p semiconductors, where r²SCAN was 0.55 too low. mBJ averaged 0.7 too low for wide-gap insulators, 0.4 for empty d shells and 1.3 for copper(I). Open d shells can be far off. VASP gives the potential and its levels, and our own scripts find the band edges.", "caveats": ["The authors of mBJ fitted its two parameters to the measured band gaps of 23 solids, and this crystal may have been among them."]}, "values": {"band_gap_in_mBJ_in_eV": 5.31, "excess_of_the_least_direct_gap_over_the_band_gap_in_mBJ_in_eV": 0.37}, "structure": {"cell": {"a": 5.115, "b": 5.459, "c": 5.305, "beta": 96.46}, "sites": [["Y", "2e", 0, 0.234, 0.25], ["Ta", "2f", 0.5, 0.6947, 0.25], ["O", "4g", 0.2512, 0.0841, 0.5994], ["O", "4g", 0.2683, 0.4367, 0.9925]], "relaxed_in": "r²SCAN", "starting_structure": "a measured one from the Crystallography Open Database"}, "notes_on_the_results": {"notes": ["Band gap in mBJ, by VASP, on the structure that r²SCAN gave: 5.31 eV, indirect, from Γ to a point near k = (0.35, 0.5, 0.36). The least direct gap is 5.67 eV, at Γ. Here k is in the reciprocal axes of the conventional cell.", "The potential's strength c, which follows from the cell's mean of |∇ρ|/ρ, is 1.42. Becke and Johnson's own potential has c = 1.", "Band gap in r²SCAN itself, by our DFT code in the ground state: 4.59 eV, indirect, from Γ to a point near k = (0.34, 0.5, 0.36)."]}, "run_times": {"this_calculation": ["VASP, mBJ ground state and band-edge search (12 atoms, 72 k-points): 2.5 min on 16 vCPUs (AMD EPYC)."]}}